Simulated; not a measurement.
{"formula": "Ba3NSe", "space_group": "C2/c", "property": "relaxed structure and formation energy", "method": {"name": "r²SCAN+rVV10", "program": "dft"}, "notes": ["A learned potential took the relaxation's first steps, and DFT finished it. No distortion of lower symmetry was looked for, except any that an order of spins or orbitals brings, so the crystal may be unstable against one.", "The hull is built from a list of measured and predicted phases of these elements, in the same method. Most of those were relaxed by a learned potential and then loosely by DFT, which in a few left the potential's cell as it was.", "A label such as Ba1 counts that element's sites, in the structure's order.", "The formation energy is relative to bcc Ba, N₂ molecules and trigonal Se.", "Our list of phases has no other structure of this formula, so none was compared."], "caution": "Some of these results are doubtful; see the notes after them.", "values": {"formation_energy_eV_per_atom": -1.23, "energy_above_hull_meV_per_atom": 110, "cohesive_energy_eV_per_atom": 4.07, "band_gap_eV": 0.0, "states_at_fermi_level_per_eV_per_atom": 0.04, "unenhanced_sommerfeld_coefficient_mJ_per_K2_per_mol_of_atoms": 0.1, "density_g_per_cm3": 4.68, "volume_Å3_per_atom": 35.84, "magnetic_order": "none", "dimensions_of_bonding": 3, "is_polar": false, "nearest_neighbours_Å": {"Ba–N": 2.57, "Ba–Se": 3.22}, "neighbours": {"Ba1": "2 N at 2.76 and 3.21 Å and 3 Se (1 at 3.22, 1 at 3.25 and 1 at 3.52 Å) [BaN₂Se₃ square pyramid]", "Ba2": "2 N at 2.57 and 3.12 Å and 2 Se at 3.23 and 3.24 Å [BaN₂Se₂, with angles of 89 to 168°]", "Ba3": "2 N at 2.61 and 2.78 Å (104° apart) and 1 Se at 3.30 Å [BaN₂Se, flat, with angles of 97, 104 and 159°]", "N": "6 Ba (4 at 2.57 to 2.78 and 2 at 3.12 to 3.21 Å)", "Se1": "6 Ba (2 at 3.23, 2 at 3.30 and 2 at 3.52 Å)", "Se2": "6 Ba (2 at 3.22, 2 at 3.24 and 2 at 3.25 Å)"}, "shortest_distances_of_other_pairs_Å": {"Ba–Ba": 3.71}, "lowest_mixture_of_other_formulas": [{"formula": "Ba2N", "space_group": "R-3m", "share_of_atoms": 0.6, "formation_energy_eV_per_atom": -0.637, "structure_is_from": "the Materials Project"}, {"formula": "BaSe", "space_group": "Fm-3m", "share_of_atoms": 0.4, "formation_energy_eV_per_atom": -2.395, "structure_is_from": "the Materials Project"}], "energy_above_that_mixture_meV_per_atom": 110}, "structure": {"cell": {"a": 15.347, "b": 12.457, "c": 7.583, "beta": 98.56}, "sites": [["Ba", "8f", 0.1318, 0.0832, 0.1263], ["Ba", "8f", 0.1447, 0.24, 0.5934], ["Ba", "8f", 0.164, 0.4466, 0.1657], ["N", "8f", 0.2374, 0.0777, 0.5253], ["Se", "4e", 0, 0.2934, 0.25], ["Se", "4e", 0, 0.9072, 0.25]], "relaxed_in": "r²SCAN+rVV10", "before_relaxation": {"source": "a calculated one from the Alexandria database", "space_group": "C2/c", "cell": {"a": 15.537, "b": 12.613, "c": 7.789, "beta": 97.89}, "sites": [["Ba", "8f", 0.1309, 0.0822, 0.1165], ["Ba", "8f", 0.1429, 0.2402, 0.5882], ["Ba", "8f", 0.1642, 0.4433, 0.164], ["N", "8f", 0.2392, 0.0772, 0.5298], ["Se", "4e", 0, 0.2903, 0.25], ["Se", "4e", 0, 0.9081, 0.25]]}}, "notes_on_the_results": {"notes": ["The states at the Fermi level are averaged over about 0.1 eV. Its bands overlap so little that this average may be what gives it most of them, so they and the Sommerfeld coefficient are only rough.", "Through its 2 N and 3 Se, Ba1 shares edges with 8 Ba, and corners with 9 Ba (Ba–N/Se–Ba 84 to 179°). Through its 2 N and 2 Se, Ba2 shares edges with 5 Ba, and corners with 10 Ba (Ba–N/Se–Ba 84 to 179°). Through its 2 N and 1 Se, Ba3 shares edges with 2 Ba, and corners with 11 Ba (Ba–N/Se–Ba 84 to 172°).", "No moments survive from a start with parallel spins.", "Any gap is under 0.05 eV, as the valence and conduction bands touch or nearly do.", "Its bands, in r²SCAN+rVV10, touch or overlap only slightly, and that functional can close a real gap."], "on_the_method": {"known_error": "On compounds with a large volume per atom in our tests, it missed measured formation enthalpies by 0.06 eV per atom and volumes by 1.7% on average. Its competing phases and elements may have used any of our builds. Put on one zero, their energies agreed within 0.13 meV per atom in nine of ten, but about one magnetic run in fifty ended in another state."}}, "run_times": {"relaxation_and_ground_state": ["The learned potential PET-MAD, first guess at the structure, which DFT may not use (20 atoms): 20 s on 4 vCPUs (AMD EPYC).", "r²SCAN+rVV10 single point, 3 runs (20 atoms): from 7 s (24 k-points, light settings) to 20 s (12 k-points, spin-polarised) on 16 vCPUs (AMD EPYC), summing to 40 s.", "r²SCAN+rVV10 relaxation, 2 runs (20 atoms, 75 k-points): 20 s (2 steps) and 46 s (8 steps) on 16 vCPUs (AMD EPYC).", "r²SCAN+rVV10 single point with band energies, 2 runs (20 atoms, 32 k-points): 16 s (bands at 20 k-points) and 25 s (bands at 76 k-points) on 16 vCPUs (AMD EPYC).", "Together these used 41 vCPU-minutes."]}}